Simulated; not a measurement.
{"formula": "LaCrSb3", "space_group": "Pbcm", "property": "surface energy and work function", "of": {"face": "(0 1 0)", "terminations": ["half a plane of La2Sb2, with 2 Cr at 1.49 Å beneath it as cut", "Sb, with half a plane of La2Sb2 at 0.56 Å and Sb at 1.35 Å beneath it as cut"]}, "method": {"name": "r²SCAN+rVV10 on a slab", "program": "dft", "known_error": "In our r²SCAN tests on four faces of Fe and Ni, work functions were 0.25 to 1.0 eV too low, and Fe's mean surface energy matched measurement; other magnets' are untested."}, "notes": ["The slab was started in the crystal's magnetic order, and no other was tried at the face.", "The surface stress is rough: in our test on one face of a metal, it went from 0.8 to 1.9 N/m with the mesh and the thickness.", "The moments are sizes, for each element's outermost atoms, however deep those lie. Each is within a sphere whose radius is about 0.4 of its atom's shortest bond, so a change in that bond at the face changes the value by that alone.", "The cut isn't flat, but goes round some atoms.", "The slab's two sides differ, so its energy and stress are their means, and any pair of numbers is in the order of the terminations.", "The slab is bare and stoichiometric. A learned potential (PET-OMat) chose its cut and starting positions, from which r²SCAN+rVV10 relaxed it, with its middle held. A reconstruction may have been missed, and no other thickness was tried.", "The values leave out spin–orbit coupling.", "The remaining notes are on the crystal's structure and ground state.", "r²SCAN puts the magnetic metals Cr, Fe and Co too low in energy beside many of their compounds, so one that has been made can seem unstable, most of all where that element is among its competing phases.", "r²SCAN+rVV10 can give a metal moments that are too large, or that the real one lacks, and can choose the wrong order."], "caution": "The crystal's structure or ground state is in some doubt; see the notes after the results.", "values": {"mean_surface_energy_J_per_m2": 0.92, "work_function_eV": [3.9, 4.23], "mean_tensile_surface_stress_averaged_over_directions_N_per_m": 0.8, "outer_atoms_move_out_from_slab_middle_A": [{"La": -0.24, "Sb": -0.01}, {"Sb": 0.06}], "moment_within_spheres_of_topmost_atoms_μB": [{"Cr": 3.62}, {"Cr": 3.16}], "their_moment_within_spheres_in_the_crystal_μB": [{"Cr": 3.17}, {"Cr": 3.17}]}, "structure": {"cell": {"a": 13.405, "b": 6.248, "c": 6.183}, "sites": [["La", "4d", 0.1904, 0.004, 0.25], ["Cr", "4c", 0.5901, 0.25, 0], ["Sb", "4c", 0.9987, 0.25, 0], ["Sb", "4d", 0.2814, 0.5006, 0.25], ["Sb", "4d", 0.4356, 0.1083, 0.25]], "relaxed_in": "r²SCAN+rVV10", "starting_structure": "a calculated one from the Materials Project", "slab": {"atoms": 80, "thickness_A": 12.5, "surface_cell": {"a": 12.37, "b": 14.76, "gamma": 114.8}}}, "ground_state": {"method": "r²SCAN+rVV10", "program": "dft", "energy_above_hull_meV_per_atom": 25, "magnetic_order": "antiferromagnetic"}, "notes_on_the_results": {"notes": ["The cut breaks 10.9 La–Sb (3.33 to 3.39 Å), 4.8 Cr–Sb (2.74 to 2.75 Å) and 3.6 Sb–Sb (3.10 to 3.12 Å) bonds per nm², for the two new faces together.", "Another cut of this face gives 1.0 J/m², as the mean of its two sides.", "The remaining notes are on the crystal's structure and ground state.", "In its magnetic order, a distortion shifts atoms by up to 0.08 Å, which is averaged out in the structure that is given."]}, "run_times": {"this_property": ["The learned potential PET-OMat, first guess at the structure, which DFT may not use (40 atoms): 8 s on 4 vCPUs (Intel Xeon).", "The learned potential PET-OMat, screening and relaxations of candidate slabs, 3 runs (at most 96 atoms): from 75 s (1 face) to 3.9 min (6 faces) on 16 vCPUs (AMD EPYC), summing to 6.8 min.", "r²SCAN+rVV10 relaxation in a fixed cell, 4 runs (80 atoms, 9 k-points, spin-polarised, cell with vacuum): from 4.2 min (6 steps) to 6.2 min (10 steps) on 32 vCPUs, summing to 22 min.", "r²SCAN+rVV10 relaxation in a fixed cell (40 atoms, 18 k-points, spin-polarised, cell with vacuum, 6 steps): 4.0 min on 16 vCPUs (AMD EPYC).", "r²SCAN+rVV10 single point, 4 runs (80 atoms, 25 k-points, spin-polarised, cell with vacuum): 2.9 to 6.6 min each on 32 vCPUs, summing to 18 min.", "r²SCAN+rVV10 single point, 4 runs (40 atoms, spin-polarised): from 3.2 min (275 k-points) to 5.7 min (45 k-points, cell with vacuum) on 16 vCPUs (AMD EPYC), summing to 18 min.", "Together these used 29 vCPU-hours.", "These runs were for 5 cuts of its faces together."]}}